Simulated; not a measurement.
{"formula": "GeI2", "space_group": "P-3m1", "property": "relaxed structure and ground state", "method": {"name": "optB86b-vdW", "program": "VASP 6.6.1", "in_general": "The crystal is relaxed with density functional theory in VASP, a plane-wave PAW code, using optB86b-vdW, a nonlocal van der Waals functional, with spin. DFT starts from a learned potential's guess (PET-MAD or PET-OMat) where that lies near the starting structure, and from the starting structure too where the guess goes far. A few collinear magnetic orders are tried wherever a moment survives, and the relaxation keeps the starting symmetry unless such an order lowers it. All this is at 0 K, for perfectly ordered crystals, without zero-point energy, spin–orbit coupling or a Hubbard U. VASP gives the energies, forces and stresses, and our own optimiser moves the atoms and the cell, with the stress corrected for the finite cutoff.", "caveats": ["Spin–orbit coupling, which is left out, may narrow this gap. In our tests on 207 iodides, pooled over methods from PBE and r²SCAN to hybrids and G₀W₀, it took 0.2 eV off the gap in the median, and up to 0.5."]}, "structure": {"cell": {"a": 4.23, "c": 6.878}, "sites": [["Ge", "1a", 0, 0, 0], ["I", "2d", "1/3", "2/3", 0.2566]], "relaxed_in": "optB86b-vdW", "starting_structure": "a calculated one from the Materials Cloud three-dimensional crystals database, as copied in the data set Massive Atomic Diversity", "before_relaxation": {"space_group": "P-3m1", "cell": {"a": 4.191, "c": 6.873}, "sites": [["Ge", "1a", 0, 0, 0], ["I", "2d", "1/3", "2/3", 0.252]]}}, "values": {"volume_Å3_per_atom": 35.52, "density_g_per_cm3": 5.09, "formation_energy_eV_per_atom": -0.343, "band_gap_eV": 1.91, "least_direct_gap_eV": 1.92, "magnetic_order": "none"}, "notes_on_the_results": {"notes": ["Relaxed GeI₂: space group P-3m1, 3 atoms in the primitive cell, 35.52 Å³ per atom, 5.09 g/cm³", "Neighbours: Ge has 6 I at 3.01 Å [GeI₆ octahedron]. I has 3 Ge at 3.01 Å.", "The strongest bonds, judged by their lengths, form layers, and the shortest contact between those is I–I at 4.14 Å.", "Formation energy: −0.343 eV per atom, from Ge (space group Fd-3m) and solid I₂ (space group Cmce).", "Magnetism: no moments survive from a start with parallel spins.", "Band gap (optB86b-vdW): 1.91 eV, indirect, from a point near k = (0.08, 0, 0.45) to A. At their nearest, the two edges' k-points lie 0.15 Å⁻¹ apart. The least direct gap is 1.92 eV, at A. Spin–orbit coupling, which is left out, may narrow this gap. In our tests on 207 iodides, pooled over methods from PBE and r²SCAN to hybrids and G₀W₀, it took 0.2 eV off the gap in the median, and up to 0.5. Here k is in the reciprocal axes of the conventional cell."]}, "run_times": {"this_calculation": ["VASP, optB86b-vdW single point (3 atoms, 75 k-points, spin-polarised, light settings): 19 s on 16 vCPUs (Intel Xeon).", "The learned potential PET-OMat, finite-difference Hessian to precondition DFT's relaxation, 2 runs (3 atoms): 7 to 11 s each on 4 vCPUs.", "VASP, optB86b-vdW relaxation, 2 runs (3 atoms): 69 s (240 k-points, 3 steps) and 73 s (75 k-points, 6 steps) on 16 vCPUs.", "VASP, optB86b-vdW single point with band energies, 5 runs (3 atoms, 144 k-points): from 22 s (bands at 15 k-points) to 55 s (bands at 146 k-points) on 16 vCPUs (Intel Xeon), summing to 2.6 min.", "Together these used 86 vCPU-minutes."]}}